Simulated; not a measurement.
{"formula": "CaLa2TiO6", "space_group": "P2_1/c", "property": "surface energy and band edges", "of": {"face": "(1 0 -1)", "termination": "O, with O at 0.24 Å and O at 0.64 Å beneath it as cut"}, "method": {"name": "r²SCAN on a slab, with HSE06 for the band edges that are marked so", "program": "dft", "known_error": "In our tests on ten faces, ionisation energies were on average 0.4 eV off in HSE06 and 0.8 in r²SCAN, and up to 1.1 and 1.7 too low (MgO), and seven faces' affinities 0.3 and 0.4 eV off on average, and up to 0.9 and 1.2; the surface energy is untested."}, "notes": ["The band edges are the crystal's own, and leave out the face's states in the gap.", "The cut breaks 12.5 La–O (2.38 to 2.73 Å), 4.2 Ca–O (2.30 Å) and 4.2 Ti–O (1.96 Å) bonds per nm², for the two new faces together.", "The slab is bare and stoichiometric. A learned potential (PET-OMat) chose its cut and starting positions, from which r²SCAN relaxed it, with its middle held. A reconstruction may have been missed.", "The remaining notes are on the crystal's structure and ground state.", "In a wide-gap oxide of Ti, V, Nb, Ta, Mo or W, the gap in r²SCAN is typically 0 to 15% below the measured edge of absorption, by our tests."], "structure": {"cell": {"a": 5.677, "b": 5.876, "c": 9.906, "beta": 124.73}, "sites": [["Ca", "2a", 0, 0, 0], ["La", "4e", 0.2616, 0.0514, 0.7481], ["Ti", "2d", 0.5, 0, 0.5], ["O", "4e", 0.164, 0.0421, 0.2707], ["O", "4e", 0.2713, 0.6818, 0.0517], ["O", "4e", 0.3837, 0.2202, 0.0619]], "relaxed_in": "r²SCAN", "starting_structure": "a calculated one from the Alexandria database", "slab": {"atoms": 60, "thickness_A": 17.0, "surface_cell": {"a": 5.88, "b": 8.14, "gamma": 90.0}}}, "values": {"surface_energy_J_per_m2": 1.1, "ionisation_energy_eV": 5.72, "electron_affinity_eV": 2.01, "ionisation_energy_hse06_eV": 6.41, "electron_affinity_hse06_eV": 1.43, "gap_at_face_eV": 3.39, "filled_surface_states_above_valence_top_eV": 0.32, "tensile_surface_stress_averaged_over_directions_N_per_m": 1.2, "outer_atoms_move_out_from_slab_middle_A": {"O": -0.3}}, "ground_state": {"method": "r²SCAN", "program": "dft", "energy_above_hull_meV_per_atom": 6, "magnetic_order": "none"}, "run_times": {"this_property": ["The learned potential PET-OMat, first guess at the structure, which DFT may not use (20 atoms): 9 s on 4 vCPUs (Intel Xeon).", "The learned potential PET-OMat, screening and relaxations of candidate slabs, 4 runs (at most 128 atoms): from 1.8 min (1 face) to 9.2 min (14 faces) on 16 vCPUs (AMD EPYC), summing to 15 min.", "r²SCAN relaxation in a fixed cell, 6 runs (cell with vacuum): from 21 s (60 atoms, 6 k-points, 8 steps) to 68 s (120 atoms, 4 k-points, 6 steps) on 16 vCPUs, summing to 4.0 min.", "r²SCAN single point, 9 runs: from 11 s (40 atoms, 24 k-points) to 3.3 min (120 atoms, 8 k-points, cell with vacuum) on 16 vCPUs (Intel Xeon), summing to 9.0 min.", "r²SCAN single point, 5 runs: from 18 s (20 atoms, 60 k-points) to 49 s (40 atoms, 6 k-points, cell with vacuum) on 4 vCPUs (Intel Xeon), summing to 2.9 min.", "r²SCAN single point with band energies, 3 runs (cell with vacuum): from 98 s (60 atoms, 12 k-points, bands at 22 k-points) to 3.7 min (120 atoms, 6 k-points, bands at 17 k-points) on 16 vCPUs (Intel Xeon), summing to 7.3 min.", "r²SCAN single point with band energies, 2 runs (20 atoms, bands at 1 k-point): 13 s (36 k-points) and 19 s (24 k-points) on 4 vCPUs (Intel Xeon).", "HSE06 single point with band energies (20 atoms, 24 k-points, bands at 3 k-points): 27 s on 16 vCPUs (Intel Xeon).", "HSE06 single point, 3 runs (cell with vacuum): from 72 s (40 atoms, 6 k-points) to 3.6 min (80 atoms, 4 k-points) on 16 vCPUs (Intel Xeon), summing to 6.8 min.", "Together these used 12 vCPU-hours.", "These runs were for 4 cuts of its faces together."]}}